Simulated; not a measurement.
{"formula": "AgCu2IrCl8", "space_group": "P-1", "property": "altermagnetism and spin splitting", "method": {"name": "r²SCAN+U (U = 3 eV on Cu)", "program": "dft", "known_error": "Its classing of a given order agreed with a second analysis for all 137 antiferromagnets in our tests, so it is as sure as the calculated order and structure."}, "notes": ["These values belong to the calculated collinear order, which may well not be the real one, and another order would have others.", "In the calculated order, spins are opposed in all of the Cu–Cu pairs at 3.15 Å and in none of the Cu–Ir pairs at 3.81 Å. The real crystal's pattern can be another.", "The values leave out spin–orbit coupling.", "The remaining notes are on the crystal's structure and ground state.", "r²SCAN+U can choose the wrong magnetic order, or give one to a crystal that really has none."], "caution": "The crystal's structure or ground state is in some doubt; see the notes after the results.", "values": {"is_altermagnet": false, "largest_spin_moment_within_a_sphere_μB": 0.22}, "structure": {"cell": {"a": 6.054, "b": 6.465, "c": 7.798, "alpha": 67.99, "beta": 85.78, "gamma": 74.18}, "sites": [["Ag", "1a", 0, 0, 0], ["Cu", "2i", 0.4563, 0.3273, 0.1963], ["Ir", "1b", 0, 0, 0.5], ["Cl", "2i", 0.0962, 0.1976, 0.6657], ["Cl", "2i", 0.0929, 0.2632, 0.2214], ["Cl", "2i", 0.3743, 0.7661, 0.53], ["Cl", "2i", 0.3959, 0.7364, 0.0615]], "relaxed_in": "r²SCAN+U (U = 3 eV on Cu)", "starting_structure": "a calculated one from the Alexandria database"}, "ground_state": {"method": "r²SCAN+U", "program": "dft", "energy_above_hull_meV_per_atom": 49, "magnetic_order": "antiferromagnetic", "kind_of_order_is_decided_in_this_method": false}, "notes_on_the_results": {"notes": ["It isn't an altermagnet, since a translation takes one spin's atoms to the other's, which makes the two spins' bands the same at every k-point. None of the orders that were searched is one.", "The remaining notes are on the crystal's structure and ground state.", "The magnetic order is undecided, since the lowest states are too close to rank with confidence.", "The crystal comes out as a metal with its U, which suits insulators: a U favours moments, and an order of charges or orbitals that would open a gap can be missed.", "Spin–orbit coupling takes the ground state's largest spin moment from 0.23 to 0.14 μB."]}}